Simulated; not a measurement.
{"formula": "In2Sn2Bi", "space_group": "I4/mmm", "property": "Bader charges", "method": {"name": "r²SCAN+rVV10, with Bader's analysis of the density", "program": "our DFT code", "known_error": "In our tests on over 100 crystals, our DFT code's and VASP's mean charges of an element differed by 0.01 e in the median, and by about 0.3 e at most, in perchlorates, where our DFT code's match a calculation with all the electrons."}, "notes": ["A Bader charge is not an oxidation state: in a salt it's usually smaller, and in an alloy it also counts how the atoms share the space.", "Our own script averages the atoms' charges, and gives any maximum of the density on a bond between two like atoms of a non-metal or metalloid to those atoms.", "Electrons between the atoms, as in an electride, count as an atom's unless the density has a maximum there.", "The values leave out spin–orbit coupling."], "values": {"mean_charges_e": {"In": 0.16, "Sn": -0.06, "Bi": -0.19}, "mean_basin_volumes_Å3": {"In": 25.5, "Sn": 27.3, "Bi": 32.0}}, "structure": {"cell": {"a": 3.502, "c": 22.437}, "sites": [["In", "4e", 0, 0, 0.3947], ["Sn", "4e", 0, 0, 0.2032], ["Bi", "2a", 0, 0, 0]], "relaxed_in": "r²SCAN+rVV10", "starting_structure": "a calculated one from the Alexandria database"}, "ground_state": {"method": "r²SCAN+rVV10", "program": "our DFT code", "energy_above_hull_meV_per_atom": 117, "magnetic_order": "none"}, "run_times": {"this_property": ["Our DFT code, r²SCAN+rVV10 single point with Bader charges (5 atoms, 675 k-points): 17 s on 4 vCPUs (AMD EPYC)."]}}